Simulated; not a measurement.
{"formula": "SrYAgS3", "space_group": "Pnma", "property": "Bader charges", "method": {"name": "r²SCAN, with Bader's analysis of the density", "program": "our DFT code", "known_error": "In our tests on over 100 crystals, our DFT code's and VASP's mean charges of an element differed by 0.01 e in the median, and by about 0.3 e at most, in perchlorates, where our DFT code's match a calculation with all the electrons."}, "notes": ["Sites are numbered by element in the order of the structure's list, and are given only where an element's atoms differ by 0.05 e or more.", "A Bader charge is not an oxidation state: in a salt it's usually smaller, and in an alloy it also counts how the atoms share the space.", "Our own script averages the atoms' charges, and gives any maximum of the density on a bond between two like atoms of a non-metal or metalloid to those atoms.", "The remaining notes are on the crystal's structure and ground state.", "r²SCAN puts Cu's and Ag's filled d levels too high, so such a compound's gap is typically 0.6 to 1.1 eV too narrow, and can close."], "caution": "The crystal's structure or ground state is in some doubt; see the notes after the results.", "structure": {"cell": {"a": 10.356, "b": 4.039, "c": 13.284}, "sites": [["Ag", "4c", 0.2369, 0.25, 0.2242], ["Sr", "4c", 0.2687, 0.25, 0.5013], ["Y", "4c", 0.0141, 0.25, 0.7446], ["S", "4c", 0.0414, 0.25, 0.115], ["S", "4c", 0.2617, 0.25, 0.8383], ["S", "4c", 0.4267, 0.25, 0.1098]], "relaxed_in": "r²SCAN", "starting_structure": "a calculated one from the Open Quantum Materials Database"}, "values": {"mean_charges_e": {"Ag": 0.2, "Sr": 1.57, "Y": 2.02, "S": -1.26}, "charges_of_unlike_sites_e": {"S1": -1.3, "S2": -1.23, "S3": -1.26}, "mean_basin_volumes_Å3": {"Ag": 18.9, "Sr": 19.2, "Y": 14.5, "S": 28.8}}, "ground_state": {"method": "r²SCAN", "program": "our DFT code", "energy_above_hull_meV_per_atom": 29, "magnetic_order": "none"}, "notes_on_the_results": {"notes": ["The remaining notes are on the crystal's structure and ground state.", "Another structure of this formula, one from OQMD in space group C2/m, lies 25 meV per atom below the crystal."]}, "run_times": {"this_property": ["Our DFT code, r²SCAN single point with Bader charges (24 atoms, 84 k-points): 17 s on 16 vCPUs (Intel Xeon)."]}}